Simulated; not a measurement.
{"fragment": "HCHO", "formula": "CH2O", "face": "Pt(111)", "about": "Part of a network of reactions for the thermal atomic layer deposition of Pt on itself. The slab was cut from the crystal at rev-vdW-DF2's lattice (a = 3.954 Å), and is 6.8 Å thick, with its lowest 50% of atoms held. In rev-vdW-DF2's tests of this slab with Cl, CO and an adatom, a finer k-mesh than the energies' moved an energy of adsorption by up to 0.02 eV (1.5%), a wider cell (where the site was the same) by 0.03 eV (1.7%), and more held layers by 0.04 eV (2.7%), where the percentages are of those energies' mean size.", "method": "Plane-wave PAW DFT. rev-vdW-DF2 made the structures and vibrations, from starts that learned potentials proposed, and r²SCAN+rVV10, optB88-vdW and RPBE are single points on those structures. optB88-vdW is close kin to rev-vdW-DF2, so their agreement shows little, and RPBE has no dispersion, so it binds large fragments too weakly. A star marks what is adsorbed. Each fragment is alone in its cell on a clean face, where a film that grows is crowded and rough. Energies are electronic, with no zero-point energy unless they say so. The slab is Pt76, with its lowest 38 atoms held, in a cell of 1.29 nm² by 25 Å, with a dipole correction. Its k-mesh is 2×2 shifted for structures and 3×3 shifted for energies, which are extrapolated from a Gaussian smearing of 0.2 eV. Each energy had a search for lower electronic states. rev-vdW-DF2's also tested for a magnet, and the other methods have spin only where it found one. Free molecules and solids were relaxed in rev-vdW-DF2 too, in cells and meshes of their own, and each method has one cutoff for them and the slab. Atoms count as bonded within 1.22 times the sum of their covalent radii plus 0.1 Å, and hollows of different stacking aren't told apart. Wavenumbers are with the slab held still, so by the reduced mass the stretch of a bond to one of its atoms is too low, by up to about half where that atom is much the lighter.", "search": "The learned potential PET-MAD relaxed 40 starts, which were made by docking it at random sites. It then tried 16 changes to the lowest. Another learned potential relaxed 96 more starts. DFT relaxed 3 of the proposed structures.", "known_errors": ["Against 9 binding energies of H, O and small molecules on Ru, Rh and Ir, derived from measurements, the mean absolute error was 0.33 eV (29% of the mean size) in rev-vdW-DF2, 0.49 (43%) in r²SCAN+rVV10, 0.33 (29%) in optB88-vdW and 0.29 (25%) in RPBE. In rev-vdW-DF2, all of them were too strong. RPBE's error is mostly that of NH₃ and two alkanes, which it binds too weakly or not at all. In rev-vdW-DF2, 7 differences between them of over 0.2 eV (0.61 on average) were 25% off, and 100% had the right sign. So rev-vdW-DF2 missed our pass mark (0.2 eV and 25%, with differences under 50% off and 85% right in sign). Trends between faces are barely tested. No measured case had a halogen, a precursor or a large ligand, or was on Mo or a compound.", "A random 75 early fragments were searched again, about three times as hard and from another seed. In rev-vdW-DF2 that found a state over 0.1 eV lower (3% of a mean formation energy) in 6 of them, by at most 0.8 eV. The larger ones among them had had about 50 to 65 starts on PET-MAD, where later ones have 112."], "first_starts_that_became_something_else_on_PET-MAD": {"HCO* + H*": 3}, "adsorption_energy_eV": {"reaction": "HCHO(g) → HCHO*", "rev-vdW-DF2": -0.72, "r²SCAN+rVV10": -1.04, "optB88-vdW": -0.66, "RPBE": 0.12, "range": "1.16 eV, 183% of their mean size (0.38 eV without RPBE)", "signs": "differ, but only by RPBE's"}, "formation_energy_eV": {"reaction": "CH4(g) + H2O(g) → HCHO* + 2 H2(g)", "rev-vdW-DF2": 1.62, "r²SCAN+rVV10": 1.57, "optB88-vdW": 1.6, "RPBE": 2.49, "range": "0.92 eV, 51% of their mean size (0.05 eV without RPBE)", "signs": "agree"}, "desorption": {"about": "Whole, by detailed balance with an ideal gas, assuming that every collision sticks with no barrier, on 15 sites a nm². It may react sooner. The adsorbate's atoms vibrate harmonically on a rigid slab, with imaginary modes and those under 50 cm⁻¹ raised to that, which understates the entropy of what is loosely bound.", "°C": [200, 300, 400], "rev-vdW-DF2_zero_point_change_on_adsorbing_eV": 0.09, "free_energy_of_adsorption_at_10_Pa_eV": {"rev-vdW-DF2": [0.61, 0.87, 1.13], "r²SCAN+rVV10": [0.29, 0.55, 0.81], "optB88-vdW": [0.66, 0.92, 1.18]}, "log10_rate_constant_per_s": {"rev-vdW-DF2": [10.7, 11.8, 12.5], "r²SCAN+rVV10": [7.2, 9.0, 10.1], "optB88-vdW": [11.2, 12.2, 12.9], "range": [4.0, 3.2, 2.8]}, "unbound_at_this_structure_or_too_weakly_bound_for_a_rate_in": ["RPBE"]}, "in_rev-vdW-DF2": {"bonded": "C to 1 Pt; O to 2 Pt", "bonds_to_the_slab_Å": {"C1–Pt(s)": [2.07], "O4–Pt(s)": [2.2, 2.2]}, "own_bonds_Å": {"C1–H2": 1.1, "C1–H3": 1.1, "C1–O4": 1.39}, "bader_charge_e": -0.3, "bader_charges_e": {"C1": 0.46, "H2": 0.06, "H3": 0.06, "O4": -0.88}, "work_function_eV": {"clean": 5.95, "with_it": 5.66}, "d_band_centre_of_the_bonded_atoms_when_clean_eV": -2.18, "largest_move_of_a_slab_atom_Å": 0.15, "wavenumbers_cm-1": "143 221 276 340 529 720 920 1118 1138 1402 2919 3005", "poses_and_their_eV_above_it_on_the_structures_mesh": [["C to 1 Pt; O to 2 Pt", 0.0], ["C to 1 Pt; O to 1 Pt", 0.02], ["O to 1 Pt", 0.26]], "structure_Å": "C1 0.00 0.00 1.95; H2 -0.97 0.09 2.46; H3 0.73 -0.64 2.47; O4 0.54 1.25 1.66; Pt(s) -0.35 -0.81 0.08; Pt(s) -0.65 2.14 0.04; Pt(s) 2.00 0.99 0.04"}, "run_times": ["a search for a fragment's poses with the learned potential PET-MAD (80 atoms): 131 s on 16 vCPUs (AMD EPYC).", "relaxations with a learned potential, and not DFT (80 atoms): 12 s on one shared H100.", "rev-vdW-DF2 relaxation of a slab, 4 runs (76 to 80 atoms): 85 to 875 s each on 16 vCPUs (Intel Xeon).", "rev-vdW-DF2 single point on a slab, with a search for lower electronic states, 4 runs (76 to 80 atoms): 26 to 943 s each on 16 vCPUs (AMD EPYC, Intel Xeon).", "r²SCAN+rVV10 single point on a slab, with a search for lower electronic states, 2 runs (76 to 80 atoms): 201 to 465 s each on 16 vCPUs (AMD EPYC, Intel Xeon).", "optB88-vdW single point on a slab, with a search for lower electronic states, 2 runs (76 to 80 atoms): 106 to 111 s each on 16 vCPUs (AMD EPYC, Intel Xeon).", "RPBE single point on a slab, with a search for lower electronic states, 2 runs (76 to 80 atoms): 88 to 130 s each on 16 vCPUs (Intel Xeon).", "rev-vdW-DF2 force constants of an adsorbate by finite differences in the DFT code (80 atoms): 651 s on 16 vCPUs (AMD EPYC)."]}